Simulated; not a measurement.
{"material": "amorphous SiO₂/largely crystalline HfO₂ with an oxide layer of C, at 3.6×10¹⁴ cations/cm²", "family": "thinner and thicker dipole layers between amorphous silica and largely crystalline hafnia", "design": {"dopant": "C", "codopant": null, "share": 50, "cations": 4}, "added_cations_1e14_per_cm2": {"C": 3.63}, "method": "Learned potentials made this structure. NEP89 quenched the two films, and PET-MAD relaxed them, and then, with every mass set to 25 u, melted the middle of the stack at 5000 K, held it at 3200 K for 4.5 ps, cooled it to 1400 K in 9 ps and then to 100 K, and relaxed it. r²SCAN at 500 eV (PAW, Γ point, dipole correction) then relaxed it for up to 12 steps, towards 0.12 eV/Å. Atoms tagged 0 stayed where the potentials put them, and those tagged 2 moved as one body. The undoped stacks' and crystalline oxides' values were calculated beforehand in the DFT code, with the same PAW files. A threshold shift is the vacuum step of a blank, which is the same stack with a layer of HfO₂, less this stack's. In trials with C alone, at eight cations a cell, no chain of bonds joined the silica to the hafnia in 12 of 16 cells. The shift of such a cell is that of two separate faces with the oxide between them, and not of a bonded gate stack. About half of the carbon was free CO₂. The blank's layer has as many cations as this one. What HSE06 adds to the blank is taken from a blank with eight. No cell was tested for whether bonds still join the silica to the hafnia.", "check_against_measurements": "At this dose the method failed its check. With La, Al and Y, mean shifts from the blank were 0.165 V off, where predicting no shift gives 0.166, though the three came out in the measured order. From the stack with no layer, which wasn't the check's zero, they were 0.05 V off. The measured values were interpolated or scaled from other doses, and the other elements and quantities are unchecked at this one. No measured shift was compared for C.", "limits": "There is no silicon channel, gate metal or fixed charge, and the layer was put at the interface by hand. The potentials have no explicit long-range electrostatics. PET-MAD's energies favour large dipoles more than r²SCAN's do, so it probably exaggerates differences between layers. The slab's free faces can set its gap. The melt's height is fixed by an assumed volume for each oxide, which the added thickness mostly repeats.", "note": "This is one small glass. Its step scatters from glass to glass by 0.6 to 1.2 V, depending on the layer, so only the mean of many is a prediction. A state's shares are as the DFT code divides it among the atoms, and another division would give other shares.", "zero_of_the_shifts": "The blank only adds HfO₂ to HfO₂, which should shift nothing, yet its vacuum step lies 0.21 ± 0.05 V from that of the stack with no layer, for an unknown cause. So the zero of these shifts is unsure by about that much, and those from the blank were mostly more negative than the measured ones.", "r2SCAN": {"vacuum_step_hafnia_less_silica_eV": -1.917, "slab_gap_eV": 4.022, "highest_filled_state_shares": {"O": 0.94, "Si": 0.0, "Hf": 0.06, "C": 0.0}, "lowest_empty_state_shares": {"O": 0.39, "Si": 0.0, "Hf": 0.61, "C": 0.0}, "threshold_shift_V": 0.695, "largest_force_left_eV_per_angstrom": 1.085, "dopants": {"C": {"effective_coordination_number": 2.21, "oxygen_bond_angstrom": 1.19, "share_of_its_oxygens_on_Si": 0.0, "share_of_its_oxygens_on_Hf": 0.44}}, "Si_O_Si_bridges": 48, "oxygens_on_one_Si": 0, "O_O_bonds": 0}, "structure_from_the_learned_potentials": {"cell_angstrom": [10.5, 10.5, 29.0], "elements": "O O Si O Si O Si O O O O Si O Si O O Si O O O O O O Si O O O O Si O O O Si Si Si O O Si O O Si O Si O O Si Si O O Si O Si Si O Si Si O O O O O O O O O O O Si O O Si Si Hf O O Hf O Hf Hf O O O O O O Hf O Hf O O O O O Hf Hf O Hf Hf O O Hf Hf O O Hf Hf Hf O O Hf O Hf O O O O O O Hf Hf O O O Hf O Hf O O O O O O O O O O O O Hf O O O Hf Hf C O O C C O C O O O O O", "tags": "111000110001001010101111110011110111101001001100010100001011100110110101222222112212222211212222122111211211212111222212121211211121111121121121111111111111", "positions_angstrom": [[7.042, 2.668, 10.638], [3.479, 5.512, 10.194], [0.591, 6.22, 11.139], [10.055, 2.446, 9.225], [4.059, 4.326, 6.275], [10.076, 6.903, 8.066], [3.41, 6.165, 11.667], [7.986, 1.364, 12.661], [9.13, 8.247, 6.188], [6.52, 6.773, 8.029], [8.006, 0.011, 6.12], [4.378, 8.832, 10.822], [5.602, 4.932, 6.209], [1.937, 6.441, 5.967], [1.161, 7.283, 10.024], [5.473, 0.71, 6.857], [6.329, 5.404, 12.161], [7.048, 4.171, 8.261], [7.26, 6.71, 12.468], [9.766, 10.467, 7.973], [8.941, 0.376, 10.417], [5.602, 8.042, 10.169], [3.599, 9.538, 9.581], [3.022, 0.555, 9.581], [4.846, 3.422, 9.55], [9.829, 6.916, 11.877], [3.003, 5.303, 5.429], [2.064, 6.485, 7.592], [8.937, 0.176, 12.016], [6.867, 3.998, 12.872], [2.071, 3.374, 9.553], [4.72, 5.615, 12.519], [3.913, 1.186, 6.701], [8.374, 7.638, 11.674], [6.388, 3.827, 9.698], [4.797, 9.917, 11.951], [1.857, 5.889, 12.156], [9.46, 9.825, 6.483], [6.482, 5.198, 10.564], [7.665, 1.368, 8.314], [1.809, 9.397, 6.224], [8.084, 7.747, 10.065], [6.841, 5.403, 7.206], [6.835, 9.361, 8.233], [8.411, 9.152, 12.306], [0.578, 3.3, 10.187], [6.793, 7.977, 9.088], [0.389, 10.054, 5.699], [3.007, 0.001, 5.992], [4.212, 0.922, 12.102], [3.948, 2.685, 5.982], [3.45, 4.179, 9.294], [1.074, 7.456, 8.427], [0.328, 6.162, 5.662], [9.141, 1.09, 8.989], [9.542, 6.713, 6.54], [2.67, 0.954, 12.732], [3.537, 4.511, 7.755], [3.96, 1.401, 10.584], [5.364, 1.882, 12.71], [0.078, 4.826, 10.452], [3.166, 1.264, 8.147], [1.465, 8.93, 7.787], [0.741, 2.58, 11.639], [3.48, 7.761, 11.593], [2.218, 7.992, 5.462], [0.004, 0.269, 12.523], [6.834, 2.451, 12.248], [8.254, 5.712, 6.426], [1.564, 0.5, 10.327], [6.946, 0.243, 7.363], [1.268, 1.053, 11.857], [9.894, 8.856, 23.134], [2.89, 2.358, 21.565], [8.139, 4.762, 23.561], [8.142, 0.948, 22.046], [9.888, 2.361, 21.562], [4.641, 0.948, 22.049], [4.735, 5.198, 18.336], [8.062, 1.259, 19.932], [2.89, 7.606, 21.549], [1.142, 10.0, 23.566], [8.358, 8.956, 19.467], [8.145, 10.005, 23.567], [9.892, 5.079, 21.746], [6.392, 8.857, 23.138], [6.39, 10.333, 21.756], [1.144, 6.194, 22.029], [5.984, 1.586, 17.702], [10.2, 3.983, 18.199], [4.638, 10.004, 23.571], [1.166, 9.023, 19.27], [9.897, 7.607, 21.546], [2.892, 3.612, 23.147], [6.391, 3.615, 23.142], [8.14, 2.319, 23.518], [3.068, 2.433, 19.427], [9.89, 3.613, 23.144], [9.893, 10.333, 21.75], [6.417, 6.534, 18.075], [4.904, 0.011, 17.96], [8.131, 5.239, 18.296], [4.643, 2.317, 23.522], [6.397, 4.127, 17.902], [6.538, 8.116, 19.307], [1.142, 0.947, 22.044], [9.697, 2.315, 19.392], [4.492, 9.039, 19.443], [1.142, 7.558, 23.504], [9.867, 7.811, 19.485], [1.142, 4.756, 23.562], [2.262, 7.734, 16.078], [4.457, 5.102, 15.957], [8.972, 8.084, 15.242], [6.392, 5.08, 21.741], [8.145, 7.564, 23.5], [6.387, 2.359, 21.562], [2.894, 5.077, 21.748], [2.933, 7.848, 19.548], [8.142, 6.197, 22.027], [6.4, 9.316, 17.795], [4.643, 4.761, 23.562], [8.216, 6.429, 19.937], [2.892, 8.855, 23.137], [1.09, 9.218, 16.502], [1.08, 5.379, 17.945], [1.138, 2.314, 23.519], [4.488, 6.426, 19.915], [9.784, 6.58, 17.915], [4.654, 1.164, 19.877], [6.394, 7.61, 21.548], [3.036, 6.881, 17.772], [2.901, 1.052, 17.889], [1.173, 1.517, 19.847], [10.015, 1.114, 17.834], [2.724, 4.132, 18.238], [4.645, 7.563, 23.5], [9.883, 3.496, 14.68], [6.431, 2.545, 19.355], [2.892, 10.331, 21.753], [8.152, 3.726, 19.596], [1.219, 6.394, 19.818], [4.642, 6.196, 22.027], [1.125, 0.09, 17.95], [4.339, 9.11, 15.245], [5.231, 9.77, 14.789], [8.441, 4.779, 15.961], [8.856, 9.239, 15.226], [9.171, 4.133, 15.315], [4.706, 3.713, 19.706], [3.952, 4.306, 15.26], [3.45, 3.526, 14.592], [1.302, 6.013, 16.069], [3.654, 8.13, 14.646], [3.856, 9.287, 16.502], [8.762, 10.392, 15.195]]}, "structure_after_r2SCAN": {"cell_angstrom": [10.5, 10.5, 29.0], "elements": "O O Si O Si O Si O O O O Si O Si O O Si O O O O O O Si O O O O Si O O O Si Si Si O O Si O O Si O Si O O Si Si O O Si O Si Si O Si Si O O O O O O O O O O O Si O O Si Si Hf O O Hf O Hf Hf O O O O O O Hf O Hf O O O O O Hf Hf O Hf Hf O O Hf Hf O O Hf Hf Hf O O Hf O Hf O O O O O O Hf Hf O O O Hf O Hf O O O O O O O O O O O O Hf O O O Hf Hf C O O C C O C O O O O O", "tags": "111000110001001010101111110011110111101001001100010100001011100110110101222222112212222211212222122111211211212111222212121211211121111121121121111111111111", "positions_angstrom": [[7.088, 2.705, 10.621], [3.497, 5.51, 10.167], [0.587, 6.227, 11.13], [10.055, 2.446, 9.225], [4.059, 4.326, 6.275], [10.076, 6.903, 8.066], [3.412, 6.166, 11.631], [7.985, 1.377, 12.634], [9.13, 8.247, 6.188], [6.52, 6.773, 8.029], [8.006, 0.011, 6.12], [4.383, 8.848, 10.812], [5.602, 4.932, 6.209], [1.937, 6.441, 5.967], [1.159, 7.291, 10.022], [5.473, 0.71, 6.857], [6.32, 5.413, 12.141], [7.048, 4.171, 8.261], [7.259, 6.717, 12.457], [9.766, 10.467, 7.973], [8.928, 0.356, 10.403], [5.602, 8.044, 10.164], [3.589, 9.552, 9.586], [3.039, 0.584, 9.615], [4.843, 3.384, 9.551], [9.834, 6.936, 11.88], [3.003, 5.303, 5.429], [2.064, 6.485, 7.592], [8.918, 0.179, 12.0], [6.899, 4.034, 12.849], [2.07, 3.379, 9.573], [4.713, 5.631, 12.514], [3.913, 1.186, 6.701], [8.374, 7.648, 11.666], [6.379, 3.83, 9.693], [4.816, 9.897, 11.961], [1.862, 5.885, 12.131], [9.46, 9.825, 6.483], [6.437, 5.214, 10.544], [7.665, 1.368, 8.314], [1.809, 9.397, 6.224], [8.088, 7.752, 10.061], [6.841, 5.403, 7.206], [6.835, 9.361, 8.233], [8.394, 9.156, 12.319], [0.564, 3.316, 10.179], [6.793, 7.977, 9.088], [0.389, 10.054, 5.699], [3.007, 0.001, 5.992], [4.197, 0.886, 12.266], [3.948, 2.685, 5.982], [3.456, 4.159, 9.293], [1.074, 7.456, 8.427], [0.328, 6.162, 5.662], [9.141, 1.09, 8.989], [9.542, 6.713, 6.54], [2.578, 1.002, 12.718], [3.537, 4.511, 7.755], [3.946, 1.36, 10.69], [5.374, 1.966, 12.644], [0.067, 4.847, 10.428], [3.166, 1.264, 8.147], [1.465, 8.93, 7.787], [0.67, 2.599, 11.634], [3.48, 7.759, 11.569], [2.218, 7.992, 5.462], [-0.021, 0.264, 12.506], [6.842, 2.482, 12.223], [8.254, 5.712, 6.426], [1.54, 0.539, 10.292], [6.946, 0.243, 7.363], [1.223, 1.076, 11.819], [9.396, 9.665, 22.947], [2.392, 3.168, 21.378], [7.641, 5.572, 23.374], [7.645, 1.758, 21.859], [9.391, 3.17, 21.375], [4.143, 1.758, 21.862], [4.226, 5.983, 18.147], [7.569, 2.065, 19.74], [2.393, 8.416, 21.362], [0.644, 10.81, 23.379], [7.831, 9.739, 19.273], [7.647, 10.814, 23.38], [9.395, 5.888, 21.559], [5.895, 9.666, 22.951], [5.893, 11.142, 21.57], [0.646, 7.003, 21.842], [5.499, 2.35, 17.509], [9.731, 4.778, 18.023], [4.141, 10.813, 23.384], [0.645, 9.83, 19.128], [9.399, 8.416, 21.359], [2.395, 4.421, 22.96], [5.894, 4.424, 22.955], [7.642, 3.128, 23.331], [2.57, 3.229, 19.242], [9.393, 4.422, 22.957], [9.396, 11.142, 21.563], [5.904, 7.321, 17.898], [4.391, 0.8, 17.734], [7.618, 6.036, 18.091], [4.146, 3.126, 23.335], [5.878, 4.918, 17.713], [6.01, 8.902, 19.115], [0.644, 1.757, 21.857], [9.205, 3.118, 19.197], [3.957, 9.845, 19.215], [0.644, 8.367, 23.318], [9.351, 8.608, 19.303], [0.645, 5.566, 23.375], [1.812, 8.52, 15.843], [3.832, 5.754, 15.795], [7.394, 8.41, 15.477], [5.894, 5.889, 21.554], [7.647, 8.374, 23.313], [5.89, 3.168, 21.375], [2.396, 5.886, 21.561], [2.411, 8.642, 19.357], [7.645, 7.006, 21.84], [5.876, 10.081, 17.582], [4.146, 5.57, 23.376], [7.715, 7.216, 19.747], [2.394, 9.664, 22.95], [0.666, 9.962, 16.382], [0.574, 6.191, 17.744], [0.64, 3.123, 23.332], [3.975, 7.237, 19.728], [9.28, 7.379, 17.727], [4.16, 1.968, 19.68], [5.896, 8.419, 21.361], [2.558, 7.703, 17.562], [2.404, 1.841, 17.698], [0.679, 2.292, 19.66], [9.538, 1.913, 17.645], [2.206, 4.924, 18.069], [4.148, 8.373, 23.313], [9.57, 4.603, 14.386], [5.931, 3.336, 19.158], [2.394, 11.141, 21.566], [7.656, 4.522, 19.379], [0.723, 7.188, 19.619], [4.145, 7.005, 21.84], [0.633, 0.888, 17.794], [3.66, 10.1, 14.824], [4.373, 10.918, 14.27], [7.974, 5.529, 15.773], [7.615, 9.561, 15.419], [8.786, 5.068, 15.072], [4.2, 4.506, 19.524], [3.26, 4.907, 15.208], [2.707, 4.081, 14.636], [0.789, 6.848, 15.868], [3.019, 9.095, 14.278], [3.459, 10.149, 16.128], [7.864, 10.7, 15.34]]}, "run_times": ["melt and quench of 2 cells with the learned potential PET-MAD, 64 runs (156 atoms): 2,138 to 4,787 s each on 4 vCPUs (AMD EPYC, Intel Xeon).", "r²SCAN relaxation, 121 runs (156 atoms): 128 to 679 s each on 16 vCPUs (AMD EPYC, Intel Xeon).", "HSE06 single point, 3 runs (156 atoms): 426 to 552 s each on 16 vCPUs (AMD EPYC)."]}